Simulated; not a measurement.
{"fragment": "Rh(C2H5)F3", "formula": "RhC2H5F3", "face": "RhAl(110)", "about": "Part of a network of reactions for the thermal atomic layer deposition of RhAl on itself. The slab was cut from the crystal at rev-vdW-DF2's lattice (a = 2.990 Å), and is 6.4 Å thick, with its lowest 50% of atoms held and Al and Rh outermost. In rev-vdW-DF2 it had the lowest surface energy of 8 endings of 5 low-index faces that aren't polar, each in its smallest cell, at chemical potentials midway between those of the film's equilibria with its two neighbouring solids. In rev-vdW-DF2's tests of this slab with Cl, CO and an adatom, a finer k-mesh than the energies' moved an energy of adsorption by up to 0.04 eV (2.3%), a wider cell (where the site was the same) by 0.009 eV (0.5%), and more held layers by 0.06 eV (3.7%), where the percentages are of those energies' mean size.", "method": "Plane-wave PAW DFT. rev-vdW-DF2 made the structures and vibrations, from starts that learned potentials proposed, and r²SCAN+rVV10, optB88-vdW and RPBE are single points on those structures. optB88-vdW is close kin to rev-vdW-DF2, so their agreement shows little, and RPBE has no dispersion, so it binds large fragments too weakly. A star marks what is adsorbed. Each fragment is alone in its cell on a clean face, where a film that grows is crowded and rough. Energies are electronic, with no zero-point energy unless they say so. The slab is Al32Rh32, with its lowest 32 atoms held, in a cell of 1.01 nm² by 25 Å, with a dipole correction. Its k-mesh is 2×2 shifted for structures and 3×3 for energies, which are extrapolated from a Gaussian smearing of 0.2 eV. Each energy had a search for lower electronic states. rev-vdW-DF2's also tested for a magnet, and the other methods have spin only where it found one. Free molecules and solids were relaxed in rev-vdW-DF2 too, in cells and meshes of their own, and each method has one cutoff for them and the slab. Atoms count as bonded within 1.22 times the sum of their covalent radii plus 0.1 Å, and hollows of different stacking aren't told apart. Wavenumbers are with the slab held still, so by the reduced mass the stretch of a bond to one of its atoms is too low, by up to about half where that atom is much the lighter.", "search": "The learned potential PET-MAD relaxed 112 starts, which were made by docking it at random sites. It then tried 96 changes to the lowest. Another learned potential relaxed 144 more starts. DFT relaxed 3 of the proposed structures.", "known_errors": ["Against 9 binding energies of H, O and small molecules on Ru, Rh and Ir, derived from measurements, the mean absolute error was 0.33 eV (29% of the mean size) in rev-vdW-DF2, 0.49 (43%) in r²SCAN+rVV10, 0.33 (29%) in optB88-vdW and 0.29 (25%) in RPBE. In rev-vdW-DF2, all of them were too strong. RPBE's error is mostly that of NH₃ and two alkanes, which it binds too weakly or not at all. In rev-vdW-DF2, 7 differences between them of over 0.2 eV (0.61 on average) were 25% off, and 100% had the right sign. So rev-vdW-DF2 missed our pass mark (0.2 eV and 25%, with differences under 50% off and 85% right in sign). Trends between faces are barely tested. No measured case had a halogen, a precursor or a large ligand, or was on Mo or a compound.", "In all 26 whole reactions that were checked against tabulated enthalpies (of metal halides, carbonyls and RuO₄), all four methods put the way from the gaseous precursor to the film too far uphill, by a mean 1.6 to 1.9 eV a molecule (47% to 57% of the mean size). Their spread doesn't show this error, and how it's shared among the steps is unknown.", "A random 75 early fragments were searched again, about three times as hard and from another seed. In rev-vdW-DF2 that found a state over 0.1 eV lower (3% of a mean formation energy) in 6 of them, by at most 0.8 eV. The larger ones among them had had about 50 to 65 starts on PET-MAD, where later ones have 112."], "first_starts_that_became_something_else_on_PET-MAD": {"Rh(C2H5)F2* + F*": 45, "Rh(C2H5)* + 3 F*": 1}, "formation_energy_eV": {"reaction": "Rh(solid) + 2 CH4(g) + 3 HF(g) → Rh(C2H5)F3* + 3 H2(g)", "rev-vdW-DF2": -0.1, "r²SCAN+rVV10": -0.33, "optB88-vdW": -0.62, "RPBE": 1.3, "range": "1.92 eV, 327% of their mean size (0.52 eV without RPBE)", "signs": "differ, but only by RPBE's"}, "in_rev-vdW-DF2": {"bonded": "Rh to 1 Al and 1 Rh; F to 1 Al (×3)", "bonds_to_the_slab_Å": {"Rh1–Rh(s)": [2.52], "Rh1–Al(s)": [3.16], "F9–Al(s)": [1.82], "F10–Al(s)": [1.76], "F11–Al(s)": [1.82]}, "own_bonds_Å": {"Rh1–C2": 1.99, "C2–C5": 1.51, "Rh1–F9": 2.11, "Rh1–F10": 2.33, "Rh1–F11": 2.12}, "bader_charge_e": -1.92, "bader_charges_e": {"Rh1": 0.66, "C2": -0.09, "C5": 0.01, "F9": -0.81, "F10": -0.86, "F11": -0.81}, "work_function_eV": {"clean": 5.05, "with_it": 4.98}, "d_band_centre_of_the_bonded_atoms_when_clean_eV": -1.61, "largest_move_of_a_slab_atom_Å": 0.42, "poses_and_their_eV_above_it_on_the_structures_mesh": [["Rh to 1 Al and 1 Rh; F to 1 Al (×3)", 0.0], ["Rh to 1 Al and 1 Rh; F to 1 Al (×3)", 0.02], ["Rh to 1 Al and 1 Rh; F to 1 Al (×3)", 0.07]], "structure_Å": "Rh1 0.00 0.00 2.24; C2 0.18 -1.86 2.92; H3 0.99 -2.42 2.40; H4 0.60 -1.63 3.93; C5 -1.09 -2.67 3.01; H6 -1.88 -2.15 3.57; H7 -1.52 -2.88 1.99; H8 -0.92 -3.66 3.47; F9 -2.10 -0.06 2.09; F10 -0.42 2.27 1.89; F11 2.12 0.03 2.15; Al(s) -2.51 -0.10 0.32; Rh(s) 0.09 -0.17 -0.27; Al(s) -0.80 2.34 0.17; Al(s) 2.64 -0.15 0.42"}, "run_times": ["a search for a fragment's poses with the learned potential PET-MAD (75 atoms): 807 s on 16 vCPUs (Intel Xeon).", "relaxations with a learned potential, and not DFT (75 atoms): 43 s on one shared H100.", "rev-vdW-DF2 relaxation of a slab, 4 runs (64 to 75 atoms): 21 to 200 s each on 16 vCPUs (AMD EPYC, Intel Xeon).", "rev-vdW-DF2 single point on a slab, with a search for lower electronic states, 3 runs (64 to 75 atoms): 12 to 347 s each on 16 vCPUs (AMD EPYC, Intel Xeon).", "r²SCAN+rVV10 single point on a slab, with a search for lower electronic states, 2 runs (64 to 75 atoms): 72 to 161 s each on 16 vCPUs (AMD EPYC).", "optB88-vdW single point on a slab, with a search for lower electronic states, 2 runs (64 to 75 atoms): 21 to 31 s each on 16 vCPUs (AMD EPYC).", "RPBE single point on a slab, with a search for lower electronic states, 2 runs (64 to 75 atoms): 18 to 26 s each on 16 vCPUs (AMD EPYC).", "rev-vdW-DF2 force constants of an adsorbate by finite differences in the DFT code, 2 runs (75 atoms): 335 to 947 s each on 16 vCPUs (AMD EPYC, Intel Xeon)."]}